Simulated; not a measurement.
{"formula": "Ba2AgGa3Al4", "space_group": "P-4m2", "property": "plasma frequency and Fermi velocity", "method": {"name": "r²SCAN", "program": "The DFT code and BoltzTraP2 26.3.1", "known_error": "In our tests on 28 metals, its plasma frequencies missed the measured ones by 13% in the median and were mostly too high, most of all in the magnets Fe and FeSn, at 1.7 and 2.6 times the measured."}, "notes": ["BoltzTraP2 interpolated the bands from 3927 irreducible k-points. The sums over the Fermi surface are at 300 K, without spin–orbit coupling. The plasma frequency is Drude's, unscreened. All electrons are taken to have one mean free path λ, which isn't calculated. Correlations that make electrons heavier are left out."], "structure": {"cell": {"a": 4.531, "c": 11.118}, "sites": [["Ba", "2g", 0, 0.5, 0.2521], ["Ag", "1a", 0, 0, 0], ["Ga", "1b", 0.5, 0.5, 0], ["Ga", "2g", 0, 0.5, 0.6317], ["Al", "1c", 0.5, 0.5, 0.5], ["Al", "1d", 0, 0, 0.5], ["Al", "2g", 0, 0.5, 0.8745]], "relaxed_in": "r²SCAN", "starting_structure": "a calculated one from the Alexandria database"}, "values": {"plasma_frequency_eV": 3.54, "rms_fermi_velocity_1e5_m_per_s": 5.68, "resistivity_times_mean_free_path_1e-16_ohm_m2": 24.5, "lowest_plasma_frequency_eV": 2.25, "highest_plasma_frequency_eV": 4.03, "resistivity_times_mean_free_path_along_best_axis_1e-16_ohm_m2": 19.5, "resistivity_times_mean_free_path_along_worst_axis_1e-16_ohm_m2": 49.6}, "ground_state": {"method": "r²SCAN", "program": "dft", "energy_above_hull_meV_per_atom": 30, "magnetic_order": "none"}, "notes_on_the_results": {"notes": ["The plasma frequency is 4.03 eV in the ab plane and 2.25 along c, with a root mean square of 3.54. On their own k-mesh, these sums have 0.34 states per eV and atom at the Fermi level.", "The resistivity times λ is 19.5 × 10⁻¹⁶ Ω m² in the ab plane and 49.6 along c, with a harmonic mean of 24.5."]}, "run_times": {"this_property": ["r²SCAN single point with band energies (10 atoms, 196 k-points, bands at 42 k-points): 17 s on 4 vCPUs (AMD EPYC).", "r²SCAN single point with band energies, 11 runs (10 atoms, 196 k-points): from 9 s (bands at 105 k-points) to 65 s (bands at 1,964 k-points) on 16 vCPUs (AMD EPYC), summing to 5.0 min.", "BoltzTraP2, band interpolation and Boltzmann transport, 5 runs (10 atoms): from 3 s (4 bands, 42 irreducible k-points) to 18 s (5 bands, 1,507 irreducible k-points) on 4 vCPUs (AMD EPYC), summing to 33 s.", "BoltzTraP2, band interpolation and Boltzmann transport (10 atoms, 5 bands, 3,927 irreducible k-points): 69 s on 32 vCPUs (Intel Xeon).", "Together these used 2.0 vCPU-hours."]}}